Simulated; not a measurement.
{"formula": "LiSc2Br6", "space_group": "C2/c", "property": "electric field gradients and quadrupole couplings", "method": {"name": "r²SCAN+rVV10", "program": "dft", "known_error": "In our tests on 74 crystals, none a known magnet or with a U, 83 quadrupole couplings lay typically 10% from the measured ones, but small ones can be far off, and in four salts with nearly degenerate d orbitals Fe's Mössbauer splittings were mostly 1.6 to 3 times too large."}, "notes": ["The gradients are for atoms at rest. Vzz is the tensor's principal value of largest size. A coupling is the size of eQVzz/h, for the isotope's tabulated quadrupole moment Q (Stone, IAEA, INDC(NDS)-0833, 2021). A site's number counts its element's sites in the structure's order.", "The gradients are those of the magnetic state, whose order, uneven filling of the orbitals or slight distortion can give a site a gradient or an asymmetry that the structure's symmetry forbids. Where it makes a site's atoms differ, the largest is given. An NQR line leaves out the hyperfine field of that order, which would split it.", "The remaining notes are on the crystal's structure and ground state.", "Without a U, the gap in r²SCAN+rVV10 of a compound with moments on an open d shell can be several times too narrow.", "r²SCAN+rVV10 can choose the wrong magnetic order, or give one to a crystal that really has none."], "caution": "Some of these results are doubtful; see the notes after them.", "structure": {"cell": {"a": 13.034, "b": 11.365, "c": 6.686, "beta": 100.97}, "sites": [["Li", "4e", 0, 0.085, 0.25], ["Sc", "8f", 0.2448, 0.4016, 0.9894], ["Br", "8f", 0.117, 0.2493, 0.1125], ["Br", "8f", 0.1273, 0.0753, 0.6322], ["Br", "8f", 0.1347, 0.4207, 0.6225]], "relaxed_in": "r²SCAN+rVV10", "starting_structure": "a calculated one from the Alexandria database"}, "values": {"sites": {"Li": {"Vzz_1e21_V_per_m2": 0.048, "asymmetry": 0.02, "isotope": "7Li", "quadrupole_coupling_size_MHz": 0.046, "highest_NQR_line_MHz": 0.023}, "Sc": {"Vzz_1e21_V_per_m2": 2.37, "asymmetry": 0.69, "isotope": "45Sc", "quadrupole_coupling_size_MHz": 12.6, "highest_NQR_line_MHz": 2.57}, "Br1": {"Vzz_1e21_V_per_m2": -12.1, "asymmetry": 0.64, "Vzz_axis": "at 90° to its shortest bond (to Sc)", "isotope": "79Br", "quadrupole_coupling_size_MHz": 90.5, "highest_NQR_line_MHz": 48.3}, "Br2": {"Vzz_1e21_V_per_m2": -8.65, "asymmetry": 0.86, "Vzz_axis": "towards a neighbouring Li", "isotope": "79Br", "quadrupole_coupling_size_MHz": 64.5, "highest_NQR_line_MHz": 36.1}, "Br3": {"Vzz_1e21_V_per_m2": -12.8, "asymmetry": 0.35, "Vzz_axis": "at 90° to its shortest bond (to Sc)", "isotope": "79Br", "quadrupole_coupling_size_MHz": 95.7, "highest_NQR_line_MHz": 48.9}}}, "ground_state": {"method": "r²SCAN+rVV10", "program": "dft", "energy_above_hull_meV_per_atom": 18, "magnetic_order": "antiferromagnetic"}, "notes_on_the_results": {"notes": ["By Löwdin's projections, Br1's p orbital along the axis of Vzz holds 1.89 electrons, and the two across it 1.79 each on average; Br2's p orbital along the axis of Vzz holds 1.90 electrons, and the two across it 1.82 each on average; Br3's p orbital along the axis of Vzz holds 1.89 electrons, and the two across it 1.77 each on average. These counts move charge from anions to cations, so they compare only between sites with like neighbours, and to about 0.03 electron. In our tests an imbalance of under 0.2 electron followed the gradient poorly.", "Where the asymmetry is near 1, Vzz's sign and axis say little."]}, "run_times": {"this_property": ["r²SCAN+rVV10 single point with electric field gradients (18 atoms, 90 k-points, spin-polarised): 56 s on 16 vCPUs (Intel Xeon).", "r²SCAN+rVV10 single point (18 atoms, 90 k-points, spin-polarised): 80 s on 16 vCPUs (Intel Xeon).", "Together these used 36 vCPU-minutes."]}}